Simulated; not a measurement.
{"material": "amorphous SiO₂/largely crystalline HfO₂ with an oxide layer of 50% Ag and 50% Ge", "family": "dipole layers between amorphous silica and largely crystalline hafnia", "design": {"dopant": "Ag", "codopant": "Ge", "share": 50}, "added_cations_1e14_per_cm2": {"Ag": 3.63, "Ge": 3.63}, "method": "Learned potentials made this structure. NEP89 quenched the two films, and PET-MAD relaxed them, and then, with every mass set to 25 u, melted the middle of the stack at 5000 K, held it at 3200 K for 4.5 ps, cooled it to 1400 K in 9 ps and then to 100 K, and relaxed it. r²SCAN at 500 eV (PAW, Γ point, dipole correction) then relaxed it for up to 12 steps, towards 0.12 eV/Å. Atoms tagged 0 stayed where the potentials put them, and those tagged 2 moved as one body. The undoped stacks' and crystalline oxides' values were calculated beforehand in the DFT code, with the same PAW files. A threshold shift is the vacuum step of a blank, which is the same stack with a layer of HfO₂, less this stack's.", "check_against_measurements": "This method missed its check: for six elements, differences between mean shifts were 0.32 V off, where 0.25 was allowed and predicting no change gives 0.44. That supports a large change's direction, and not its size. The other quantities are unchecked. No measured shift was compared for Ag. No measured shift was compared for Ge.", "limits": "There is no silicon channel, gate metal or fixed charge, and the layer was put at the interface by hand. The potentials have no explicit long-range electrostatics. PET-MAD's energies favour large dipoles more than r²SCAN's do, so it probably exaggerates differences between layers. The slab's free faces can set its gap. The melt's height is fixed by an assumed volume for each oxide, which the added thickness mostly repeats.", "note": "This is one small glass. Its step scatters from glass to glass by 0.6 to 1.2 V, depending on the layer, so only the mean of many is a prediction. A state's shares are as the DFT code divides it among the atoms, and another division would give other shares.", "zero_of_the_shifts": "The blank only adds HfO₂ to HfO₂, which should shift nothing, yet its vacuum step lies 0.26 ± 0.05 V from that of the stack with no layer, for an unknown cause. So the zero of these shifts is unsure by about that much, and those from the blank were mostly more negative than the measured ones.", "threshold_shift_of_all_cells_V": {"mean": -0.768, "standard_error": 0.079, "cells": 123, "mean_from_the_stack_with_no_layer": -0.512}, "r2SCAN": {"vacuum_step_hafnia_less_silica_eV": -0.904, "slab_gap_eV": 2.26, "highest_filled_state_shares": {"Si": 0.01, "O": 0.45, "Hf": 0.0, "Ag": 0.51, "Ge": 0.02}, "lowest_empty_state_shares": {"Si": 0.02, "O": 0.5, "Hf": 0.04, "Ag": 0.32, "Ge": 0.12}, "threshold_shift_V": -1.117, "largest_force_left_eV_per_angstrom": 0.101, "dopants": {"Ag": {"effective_coordination_number": 2.57, "oxygen_bond_angstrom": 2.266, "share_of_its_oxygens_on_Si": 0.25, "share_of_its_oxygens_on_Hf": 0.38}, "Ge": {"effective_coordination_number": 3.87, "oxygen_bond_angstrom": 1.763, "share_of_its_oxygens_on_Si": 0.23, "share_of_its_oxygens_on_Hf": 0.38}}, "Si_O_Si_bridges": 46, "oxygens_on_one_Si": 4, "O_O_bonds": 0}, "structure_from_the_learned_potentials": {"cell_angstrom": [10.5, 10.5, 29.0], "elements": "Si O O Si O O Si O O O O O O O O O O O Si Si O Si O O O O Si Si O O Si O O Si Si O Si O Si Si O O O O Si Si O O O O O O O Si Si O O O Si Si Si O O Si O O O Si O O O Si O Hf Hf O Hf O O O Hf O O Hf O O O O O O Hf Hf Hf O O O O Hf O Hf Hf O O Hf Hf O O Hf O Hf Hf O Hf O Hf O Hf O O O O O Hf O O Hf O O O Hf O O O O O O O O O O O Hf O Hf O Ag O O O Ag O Ag Ag O Ge O Ge Ge Ge O O O", "tags": "110110010111001001101111011001000100010100000111100100100011011010001010111222122112212221121211222211121221122221121111221122121121211221221112111111111111111111", "positions_angstrom": [[5.516, 9.651, 11.034], [3.792, 6.562, 9.963], [6.627, 9.704, 5.499], [9.695, 0.848, 11.213], [6.365, 7.061, 9.65], [6.718, 4.893, 7.693], [4.509, 2.993, 8.406], [5.889, 2.913, 9.242], [7.6, 8.615, 7.791], [9.796, 8.793, 12.817], [5.702, 5.589, 11.777], [6.906, 9.505, 10.198], [5.556, 5.339, 5.356], [1.045, 4.351, 6.016], [4.274, 9.947, 10.016], [8.348, 3.036, 8.356], [1.243, 9.675, 5.63], [7.524, 4.677, 10.244], [1.258, 2.44, 12.49], [0.204, 8.68, 6.406], [5.13, 8.187, 11.662], [6.847, 1.497, 12.542], [1.38, 7.748, 13.499], [0.894, 9.81, 15.268], [4.457, 6.346, 7.475], [7.494, 8.457, 17.603], [5.204, 6.81, 10.773], [7.862, 9.688, 6.576], [9.864, 2.401, 6.319], [10.28, 4.515, 10.449], [4.021, 10.445, 8.516], [7.293, 3.114, 5.908], [2.915, 6.08, 5.382], [0.486, 3.149, 9.907], [3.371, 5.82, 8.538], [4.822, 3.277, 6.826], [7.117, 3.914, 8.936], [9.897, 10.081, 10.257], [1.555, 5.878, 6.272], [6.911, 4.473, 11.725], [3.652, 4.265, 8.955], [3.831, 10.454, 5.395], [1.917, 5.953, 7.853], [3.85, 1.557, 8.605], [6.113, 4.17, 6.354], [0.388, 7.692, 12.168], [1.714, 2.808, 10.949], [10.247, 6.244, 12.291], [5.713, 0.354, 12.112], [1.891, 1.73, 6.248], [5.171, 9.845, 7.534], [9.861, 2.038, 10.155], [8.015, 0.734, 7.064], [0.844, 2.901, 6.753], [9.854, 4.733, 12.021], [9.223, 9.119, 5.898], [2.683, 10.059, 7.68], [0.941, 3.118, 8.366], [10.296, 8.692, 9.568], [7.441, 8.224, 9.336], [2.395, 0.167, 6.193], [2.52, 2.275, 13.481], [7.046, 1.581, 14.136], [8.362, 2.306, 6.885], [0.857, 8.025, 10.643], [4.749, 7.971, 5.476], [0.517, 7.113, 6.015], [4.431, 6.442, 5.861], [8.959, 7.763, 9.709], [0.293, 8.938, 8.013], [0.346, 1.061, 12.371], [5.069, 9.499, 5.935], [5.155, 0.389, 20.009], [3.79, 0.493, 18.465], [9.064, 3.92, 18.444], [3.716, 9.139, 21.825], [4.834, 7.39, 22.114], [6.199, 0.388, 23.586], [10.376, 7.374, 20.001], [3.715, 5.644, 21.825], [4.832, 0.389, 22.111], [7.633, 7.37, 19.817], [7.862, 2.315, 17.906], [7.497, 9.133, 23.214], [3.716, 2.141, 21.823], [10.321, 2.229, 18.109], [8.967, 5.636, 21.826], [6.243, 2.133, 21.628], [8.641, 0.383, 23.636], [10.368, 3.92, 20.012], [9.078, 7.268, 18.397], [2.249, 9.138, 23.218], [1.295, 5.656, 19.478], [3.392, 3.891, 23.638], [6.353, 2.98, 12.02], [5.15, 5.671, 17.77], [8.641, 3.882, 23.635], [4.831, 3.892, 22.111], [8.646, 7.385, 23.642], [7.494, 2.133, 23.212], [1.073, 9.232, 19.516], [8.526, 0.065, 16.203], [7.576, 0.236, 19.351], [2.246, 2.14, 23.214], [3.804, 7.28, 18.05], [0.95, 3.89, 23.587], [8.968, 9.133, 21.825], [6.37, 9.043, 19.45], [2.642, 5.568, 17.889], [10.085, 7.385, 22.117], [10.081, 3.885, 22.112], [0.997, 9.128, 21.634], [7.496, 5.634, 23.214], [10.33, 0.436, 19.947], [9.123, 0.586, 18.097], [3.398, 7.392, 23.644], [1.24, 2.158, 19.558], [3.647, 3.36, 15.961], [5.103, 2.076, 18.026], [2.162, 9.773, 17.791], [6.245, 9.131, 21.63], [6.204, 7.385, 23.588], [3.747, 3.828, 18.12], [2.383, 3.904, 19.719], [6.2, 3.888, 23.586], [2.246, 5.64, 23.217], [2.585, 2.112, 18.024], [0.993, 2.133, 21.63], [7.627, 3.897, 19.865], [6.498, 2.136, 19.461], [6.244, 5.635, 21.629], [10.352, 5.627, 18.064], [0.994, 5.634, 21.632], [2.328, 7.545, 19.415], [9.344, 7.907, 15.55], [3.392, 0.391, 23.636], [8.966, 2.132, 21.822], [8.299, 4.638, 12.565], [0.955, 7.384, 23.593], [0.95, 0.39, 23.587], [3.312, 0.549, 15.744], [6.44, 5.611, 19.465], [5.071, 7.304, 19.86], [10.082, 0.384, 22.112], [8.235, 1.005, 11.868], [5.842, 6.722, 15.922], [0.199, 3.645, 12.902], [0.798, 2.341, 15.658], [2.402, 0.395, 19.938], [9.324, 1.882, 14.795], [7.867, 5.568, 17.945], [5.278, 10.304, 14.834], [5.55, 2.64, 15.218], [4.836, 9.197, 18.086], [2.416, 9.519, 16.068], [5.088, 3.935, 19.823], [2.433, 2.24, 15.293], [7.904, 8.963, 15.939], [0.047, 8.558, 14.424], [3.233, 7.993, 16.156], [10.035, 9.126, 18.145], [6.598, 8.522, 14.915]]}, "structure_after_r2SCAN": {"cell_angstrom": [10.5, 10.5, 29.0], "elements": "Si O O Si O O Si O O O O O O O O O O O Si Si O Si O O O O Si Si O O Si O O Si Si O Si O Si Si O O O O Si Si O O O O O O O Si Si O O O Si Si Si O O Si O O O Si O O O Si O Hf Hf O Hf O O O Hf O O Hf O O O O O O Hf Hf Hf O O O O Hf O Hf Hf O O Hf Hf O O Hf O Hf Hf O Hf O Hf O Hf O O O O O Hf O O Hf O O O Hf O O O O O O O O O O O Hf O Hf O Ag O O O Ag O Ag Ag O Ge O Ge Ge Ge O O O", "tags": "110110010111001001101111011001000100010100000111100100100011011010001010111222122112212221121211222211121221122221121111221122121121211221221112111111111111111111", "positions_angstrom": [[5.513, 9.66, 11.032], [3.798, 6.568, 9.955], [6.627, 9.704, 5.499], [9.695, 0.892, 11.212], [6.371, 7.076, 9.645], [6.718, 4.893, 7.693], [4.509, 2.993, 8.406], [5.891, 2.916, 9.234], [7.6, 8.615, 7.791], [9.743, 8.882, 12.756], [5.711, 5.597, 11.76], [6.895, 9.53, 10.184], [5.556, 5.339, 5.356], [1.045, 4.351, 6.016], [4.268, 9.944, 10.013], [8.348, 3.036, 8.356], [1.243, 9.675, 5.63], [7.53, 4.705, 10.222], [1.274, 2.496, 12.442], [0.204, 8.68, 6.406], [5.132, 8.195, 11.655], [6.837, 1.519, 12.517], [1.277, 7.762, 13.504], [0.849, 10.016, 15.063], [4.457, 6.346, 7.475], [7.346, 8.728, 17.428], [5.209, 6.82, 10.765], [7.862, 9.688, 6.576], [9.864, 2.401, 6.319], [10.305, 4.594, 10.404], [4.021, 10.445, 8.516], [7.293, 3.114, 5.908], [2.915, 6.08, 5.382], [0.477, 3.197, 9.898], [3.371, 5.82, 8.538], [4.822, 3.277, 6.826], [7.117, 3.914, 8.936], [9.918, 10.169, 10.194], [1.555, 5.878, 6.272], [6.91, 4.473, 11.696], [3.652, 4.265, 8.955], [3.831, 10.454, 5.395], [1.917, 5.953, 7.853], [3.85, 1.557, 8.605], [6.113, 4.17, 6.354], [0.318, 7.743, 12.152], [1.723, 2.837, 10.897], [10.118, 6.322, 12.241], [5.71, 0.365, 12.102], [1.891, 1.73, 6.248], [5.171, 9.845, 7.534], [9.811, 2.137, 10.208], [8.015, 0.734, 7.064], [0.844, 2.901, 6.753], [9.848, 4.782, 11.974], [9.223, 9.119, 5.898], [2.683, 10.059, 7.68], [0.941, 3.118, 8.366], [10.295, 8.742, 9.571], [7.44, 8.248, 9.34], [2.395, 0.167, 6.193], [2.55, 2.37, 13.411], [7.006, 1.684, 14.101], [8.362, 2.306, 6.885], [0.852, 8.087, 10.65], [4.749, 7.971, 5.476], [0.517, 7.113, 6.015], [4.431, 6.442, 5.861], [8.957, 7.822, 9.735], [0.293, 8.938, 8.013], [0.369, 1.11, 12.342], [5.069, 9.499, 5.935], [5.049, 0.7, 19.831], [3.68, 0.789, 18.287], [8.955, 4.225, 18.278], [3.621, 9.454, 21.651], [4.738, 7.705, 21.94], [6.103, 0.702, 23.412], [10.28, 7.67, 19.823], [3.619, 5.959, 21.651], [4.736, 0.704, 21.937], [7.535, 7.682, 19.651], [7.756, 2.614, 17.751], [7.402, 9.448, 23.04], [3.621, 2.456, 21.649], [10.223, 2.539, 17.937], [8.871, 5.951, 21.651], [6.147, 2.448, 21.453], [8.546, 0.698, 23.462], [10.267, 4.242, 19.834], [8.974, 7.57, 18.222], [2.153, 9.452, 23.044], [1.187, 5.965, 19.296], [3.297, 4.206, 23.463], [6.348, 2.977, 11.929], [5.056, 5.964, 17.609], [8.546, 4.196, 23.461], [4.735, 4.207, 21.937], [8.55, 7.7, 23.468], [7.398, 2.447, 23.038], [0.967, 9.524, 19.352], [8.478, 0.325, 16.071], [7.463, 0.529, 19.174], [2.15, 2.454, 23.039], [3.719, 7.56, 17.895], [0.854, 4.205, 23.413], [8.872, 9.448, 21.651], [6.262, 9.349, 19.28], [2.541, 5.867, 17.719], [9.99, 7.7, 21.943], [9.986, 4.199, 21.938], [0.901, 9.443, 21.46], [7.401, 5.949, 23.04], [10.224, 0.747, 19.769], [9.029, 0.893, 17.95], [3.302, 7.707, 23.47], [1.138, 2.466, 19.382], [3.597, 3.622, 15.817], [5.006, 2.366, 17.853], [2.022, 10.054, 17.632], [6.149, 9.446, 21.456], [6.109, 7.7, 23.414], [3.652, 4.14, 17.964], [2.282, 4.211, 19.541], [6.104, 4.203, 23.412], [2.15, 5.955, 23.043], [2.482, 2.416, 17.856], [0.897, 2.448, 21.455], [7.53, 4.201, 19.7], [6.39, 2.435, 19.289], [6.148, 5.95, 21.455], [10.252, 5.937, 17.879], [0.898, 5.948, 21.458], [2.229, 7.848, 19.238], [9.266, 8.119, 15.525], [3.296, 0.706, 23.462], [8.87, 2.447, 21.648], [8.301, 4.601, 12.532], [0.859, 7.699, 23.418], [0.855, 0.704, 23.413], [3.259, 0.793, 15.688], [6.349, 5.916, 19.305], [4.973, 7.605, 19.686], [9.986, 0.699, 21.938], [8.236, 0.993, 11.882], [5.855, 6.976, 15.753], [0.237, 3.724, 12.835], [0.743, 2.524, 15.496], [2.295, 0.696, 19.764], [9.274, 2.099, 14.658], [7.755, 5.872, 17.783], [5.133, 10.436, 14.737], [5.488, 2.727, 15.176], [4.722, 9.495, 17.919], [2.332, 9.767, 15.935], [4.991, 4.233, 19.654], [2.395, 2.466, 15.214], [7.83, 9.244, 15.797], [-0.015, 8.68, 14.37], [3.164, 8.253, 15.998], [9.914, 9.427, 18.002], [6.595, 8.8, 14.69]]}, "run_times": ["melt and quench of 2 cells with the learned potential PET-MAD, 64 runs (162 atoms): 2,078 to 6,622 s each on 4 vCPUs (AMD EPYC, Intel Xeon).", "r²SCAN relaxation, 127 runs (162 atoms): 109 to 910 s each on 16 vCPUs (AMD EPYC, Intel Xeon).", "HSE06 single point, 3 runs (162 atoms): 580 to 706 s each on 16 vCPUs (AMD EPYC)."]}